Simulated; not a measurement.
{"formula": "Fe(H2PO4)2·2H2O", "space_group": "P2_1/c", "property": "refractive index and optical absorption", "method": {"name": "r²SCAN+U+rVV10 by independent particles, moved to HSE06's gap, without excitons, local fields, phonons or spin–orbit coupling", "program": "dft", "known_error": "We have no test on magnets, and in our tests on 54 other crystals with direct gaps over 1.2 eV, it missed the refractive index measured below the gap by 3% on average."}, "notes": ["In a magnet one shift for all transitions is crude, and those within an ion's own shell, which colour many such crystals, are missing. Local fields would lower the index and the absorption most for light polarised perpendicular to its layers. In our tests on four layered semiconductors, that index less the one within the layers was 0.2 to 0.6 too high, so a large birefringence may be half the real one, and a small one many times too small or of the wrong sign.", "The onsets share the error of HSE06's gap. In our tests on 44 magnetic insulators of 3d metals, HSE06 missed the measured gap, mostly an edge of absorption, by 0.7 eV on average, and was usually too wide.", "Coordinates of k are in the reciprocal axes of the conventional cell.", "The remaining notes are on the crystal's structure and ground state.", "In our tests on oxides, the gap in r²SCAN with a U missed measured ones by 0.5 eV on average, and was about as often too wide as too narrow.", "r²SCAN+U+rVV10 can choose the wrong magnetic order, or give one to a crystal that really has none."], "caution": "Some of these results are doubtful; see the notes after them.", "structure": {"cell": {"a": 5.266, "b": 9.972, "c": 8.633, "beta": 124.17}, "sites": [["Fe", "2a", 0, 0, 0], ["H", "4e", 0.1207, 0.2226, 0.5043], ["H", "4e", 0.3977, 0.5757, 0.3321], ["H", "4e", 0.4066, 0.047, 0.7247], ["H", "4e", 0.453, 0.61, 0.0989], ["P", "4e", 0.0938, 0.7157, 0.842], ["O", "4e", 0.0247, 0.17, 0.8544], ["O", "4e", 0.1338, 0.6333, 0.3689], ["O", "4e", 0.1386, 0.1675, 0.6092], ["O", "4e", 0.4064, 0.6423, 0.9762], ["O", "4e", 0.48, 0.0357, 0.2114]], "relaxed_in": "r²SCAN+U+rVV10 (U = 2.5 eV on Fe)", "starting_structure": "a calculated one from the Materials Project"}, "values": {"refractive_index_at_long_wavelengths": 1.58, "electronic_permittivity": 2.51, "refractive_index_at_589_nm": 1.6, "refractive_index_at_589_nm_by_polarisation": {"perpendicular to the bc plane": 1.56, "along b": 1.6, "along c": 1.62}, "birefringence_at_long_wavelengths": 0.055, "birefringence_at_589_nm": 0.056, "abbe_number": 73, "onset_of_direct_absorption_at_1_per_μm_eV": 5.83, "onset_above_band_gap_eV": 1.48, "onset_of_direct_absorption_at_10_per_μm_eV": 7.88, "direct_absorption_at_589_nm_per_μm": 0, "efficiency_of_an_ideal_solar_cell_0.5_μm_thick_by_direct_absorption_percent": 0.0}, "ground_state": {"method": "r²SCAN+U+rVV10", "program": "dft", "energy_above_hull_meV_per_atom": 0, "magnetic_order": "antiferromagnetic"}, "notes_on_the_results": {"notes": ["Every transition is moved up by 0.69 eV, which makes the least direct gap 4.35 eV, as in HSE06. That is also its band gap.", "The transition across r²SCAN+U+rVV10's least direct gap, at the zone-boundary point k = (0, 0.5, 0), is forbidden or nearly so: its Kane energy 2|p|²/m is under 0.01 eV. No transition at that point up to 3.0 eV higher has a mean Kane energy of 1 eV.", "Direct absorption that is under 1 per μm, but can still matter in a thick piece, begins at the least direct gap of 4.35 eV.", "Some polarisation reaches 1 per μm at 5.82 eV, but from 6.27 to 6.43 eV none does, and only at 7.17 eV do they all.", "Up to 11 eV, the mean ε₂, smoothed, has a peak of 0.13 at 5.9 eV.", "A weaker band lies below the main absorption, and the onset at 1 per μm may be either's."]}, "run_times": {"this_property": ["HSE06 single point with band energies (42 atoms, 20 k-points, bands at 1 k-point, spin-polarised): 5.5 min on 16 vCPUs (AMD EPYC).", "r²SCAN+U+rVV10 single point with independent-particle optics, 2 runs (42 atoms, 108 k-points, spin-polarised): 3.1 min (1 k-point for the optics, 72 empty bands) and 27 min (106 empty bands) on 16 vCPUs.", "Together these used 9.6 vCPU-hours."]}}